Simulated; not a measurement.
{"formula": "Sc2CuGa", "space_group": "Fm-3m", "property": "optical response and colour of a metal", "method": {"name": "r²SCAN", "program": "dft", "known_error": "In our tests on 21 metals, its reflectance near 633 nm missed the measured one by 4 percentage points in the median, but by 19 to 28 in copper, TiN and AuAl₂, and in an earlier test by 38 in VN."}, "notes": ["The spectrum is that of independent particles, without local fields or spin–orbit coupling. The free electrons' damping isn't calculated, but taken as 0.1 eV. The transitions between bands are smeared by 0.1 eV, and their lifetimes, which would smooth peaks and dips, are left out.", "A reflectance is a flat surface's at normal incidence, and the colour is that of its mirror reflection in daylight. They and ε are means over polarisations. The film is free-standing and has that mean ε, and the sunlight is AM1.5G. The sphere is far smaller than the wavelength, and a value for a range is a mean over photon energy.", "r²SCAN puts the filled d bands of Cu too high, so any transitions from them begin too low, in a true metal by some tenths of an eV.", "The lowest plasmon is taken as the first energy at which ε₁ rises through zero with an ε₂ under 2, or under 5 if that zero is sharp. The strongest peak of energy loss can lie far higher. Over 8 eV ε₁ often grazes zero, so the plasmon can be many eV wide, and another zero could have counted. Its energy hasn't been tested against measurement."], "values": {"unscreened_plasma_energy_of_free_electrons_eV": 3.45, "lowest_plasmon_eV": 13.69, "interband_onset_eV": null, "reflectance_percent": {"450 nm": 40, "550 nm": 47, "633 nm": 47, "650 nm": 49}, "permittivity_at_633_nm": {"ε1": 1.8, "ε2": 15}, "interband_ε2": {"0.5 eV": 76, "0.75 eV": 29, "1 eV": 11, "1.25 eV": 15, "1.5 eV": 17, "2 eV": 15, "3 eV": 11, "5 eV": 10}, "colour_CIELAB": {"L*": 74, "a*": -2, "b*": 6, "C*": 7}, "sunlight_absorbed_by_an_opaque_piece_percent": 50, "daylight_through_a_10_nm_film_percent": 30, "absorption_of_a_small_sphere_in_water_um2_per_um3": {"400 to 700 nm": 17, "700 to 1350 nm": 7.3}, "mean_interband_ε2_from_800_to_2500_nm": 25}, "structure": {"cell": {"a": 6.591}, "sites": [["Sc", "8c", 0.25, 0.25, 0.25], ["Cu", "4a", 0, 0, 0], ["Ga", "4b", 0.5, 0.5, 0.5]], "relaxed_in": "r²SCAN", "starting_structure": "a calculated one from the Open Quantum Materials Database"}, "ground_state": {"method": "r²SCAN", "program": "dft", "energy_above_hull_meV_per_atom": 2, "magnetic_order": "none"}, "notes_on_the_results": {"notes": ["The mean ε₁ first rises through zero at 1.09 eV, but with an ε₂ of 13 that is too damped to count as a plasmon. The lowest zero that is sharp, or has little loss, is the plasmon at 13.69 eV.", "Up to 8 eV, the mean ε₂ of the transitions between bands has local peaks of 75 at 0.5 eV, 19 at 1.7 eV and 13 at 4.4 eV. It is already over 1 at 0.3 eV, the lowest energy that is looked at, so no onset is given. A clear window, in which it stays under 1 just above the plasmon, is looked for only where the plasmon lies under 5 eV.", "Between 0.5 and 5 eV, a small sphere of it in water absorbs with its most prominent peak at 1.04 eV, where its cross-section for each volume is 9.0 μm² per μm³ and ε is −2.8 + 12i. By 5 eV that cross-section has risen further, to 52. The sphere's plasmon needs ε₁ near −3.5 and a small ε₂."]}, "run_times": {"this_property": ["r²SCAN single point with independent-particle optics (4 atoms, 1,024 k-points, 32 empty bands, k·p interpolation between the k-points): 52 s on 4 vCPUs (AMD EPYC)."]}}